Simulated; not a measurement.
{"formula": "RaSrAm2O6", "space_group": "P2_1/m", "property": "magnetic ground state among collinear orders", "method": {"name": "r²SCAN", "program": "dft", "known_error": "On compounds of Ce, Yb and the actinides in our tests, it told rightly whether a magnet has a net moment or is an antiferromagnet in 29 of 41, and gave moments to 30 of 43 that have no magnetic order."}, "notes": ["The moments are spins alone, and a site's is that within a sphere whose radius is about 0.4 of its atom's shortest bond.", "A label such as Am1 counts that element's sites, in the structure's order.", "The values with spin–orbit coupling rest on a further run, with no atom moved and the spins started along c. All the others leave it out.", "Nearly all the compounds of Am and Ra from which the hull is built are copies of like elements' compounds, so a missing competing phase is likelier than usual.", "A partly filled 5f shell has several states in r²SCAN, and a calculation can end in one that is up to 0.1 eV per atom above the lowest, with another gap and another ranking of the magnetic orders. In our tests against measurement, r²SCAN bound trivalent americium too weakly, by about 0.8 eV for each Am atom, and tetravalent by 0.4. So it can make americium divalent where it really isn't.", "The moments on americium are the spins alone, without the orbital moment, which opposes the spin and is usually as large or larger. The real moments on americium, and their order, may be quite different, or they may vanish.", "r²SCAN puts the filled 5f levels of americium too high and the empty ones too low, so the real gap may be much wider than r²SCAN's, as it was by 1.5 to 2 eV in our tests of three dioxides."], "caution": "Some of these results are doubtful; see the notes after them.", "structure": {"cell": {"a": 6.169, "b": 8.624, "c": 6.2, "beta": 89.76}, "sites": [["Ra", "2e", 0.0045, 0.25, 0.5188], ["Sr", "2e", 0.4966, 0.25, 0.0293], ["Am", "2a", 0, 0, 0], ["Am", "2d", 0.5, 0, 0.5], ["O", "2e", 0.5572, 0.25, 0.4467], ["O", "2e", 0.9122, 0.25, 1.0145], ["O", "4f", 0.2269, 0.0229, 0.286], ["O", "4f", 0.2808, 0.0514, 0.796]], "relaxed_in": "r²SCAN", "starting_structure": "a guess, made by putting other elements into another crystal's structure, with its cell estimated from like compounds, by learned potentials and a fit to DFT's volumes"}, "values": {"magnetic_order": "antiferromagnetic", "kind_of_order_is_decided_in_this_method": true, "net_moment_μB_per_formula_unit": 0.0, "site_moments_μB": {"Am1": [4.62, -4.62], "Am2": [4.6, -4.6], "O3": [0.09, -0.09], "O4": [0.09, -0.09]}, "with_spin_orbit": {"sizes_of_spin_moments_μB": {"Am": 4.4}}, "without_it_on_the_same_k_points": {"sizes_of_spin_moments_μB": {"Am": 4.61}}, "list_of_orders": [{"order": "the ground state's order (spins opposed in all of the Am1–Am1 pairs at 4.31 Å, all of the Am2–Am2 pairs at 4.31 Å, none of the Am1–Am2 pairs at 4.36 Å and none of the Am1–Am1 pairs at 6.17 Å)", "energy_meV_per_magnetic_atom": -6.7}, {"order": "spins opposed in half of the Am1–Am1 pairs at 4.31 Å, half of the Am2–Am2 pairs at 4.31 Å, none of the Am1–Am2 pairs at 4.36 Å and none of the Am1–Am1 pairs at 6.17 Å", "energy_meV_per_magnetic_atom": -1.4}, {"order": "parallel spins", "energy_meV_per_magnetic_atom": 0}, {"order": "spins opposed in all of the Am1–Am1 pairs at 4.31 Å, all of the Am2–Am2 pairs at 4.31 Å, all of the Am1–Am2 pairs at 4.36 Å and none of the Am1–Am1 pairs at 6.17 Å", "energy_meV_per_magnetic_atom": 97}]}, "ground_state": {"method": "r²SCAN", "program": "dft", "energy_above_hull_meV_per_atom": 30}, "notes_on_the_results": {"notes": ["By their coarse meshes of k-points, the list's energies can be several meV off.", "Spins are opposed in all of the Am1–Am1 pairs at 4.31 Å and in all of the Am2–Am2 pairs at 4.31 Å. The spins form alternating (010) layers, 4.3 Å apart. The pairs that O bridges at over 140° are Am–O–Am at 4.31 Å (151 to 155°), all opposed; and Am–O–Am at 4.36 Å (151°) and 4.38 Å (163°), all parallel.", "This is the lowest state found from 26 collinear starts. The list's distances and energies, per Am, are from rougher runs with fewer k-points, on the structure relaxed from parallel spins. With the full k-points, and relaxed only where that promised a gain, this state lies 6.7 meV per Am below parallel spins. Relaxing this order promised next to no gain, so its structure is the one to which the parallel start relaxed. The list leaves out further states, from +37 up."]}}